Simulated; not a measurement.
{"formula": "Pd3CuAu", "space_group": "C2/c", "property": "electric field gradients and quadrupole couplings", "method": {"name": "r²SCAN", "program": "our DFT code", "known_error": "These runs use's own PAW data, which differ from the ground state's."}, "notes": ["The gradients are for atoms at rest. Vzz is the tensor's principal value of largest size. A coupling is the size of eQVzz/h, for the isotope's tabulated quadrupole moment Q (Stone, IAEA, INDC(NDS)-0833, 2021). A site's number counts its element's sites in the structure's order.", "Spin–orbit coupling is left out, which can move the gradients at and beside Au. In our tests it moved some heavy elements' by next to nothing, and Bi's in Bi₂Se₃ by over half."], "caution": "Some of these results are doubtful; see the notes after them.", "structure": {"cell": {"a": 4.798, "b": 13.747, "c": 4.804, "beta": 110.57}, "sites": [["Pd", "4e", 0, 0.0495, 0.25], ["Pd", "4e", 0, 0.2495, 0.25], ["Pd", "4e", 0, 0.4481, 0.25], ["Cu", "4e", 0, 0.8519, 0.25], ["Au", "4e", 0, 0.652, 0.25]], "relaxed_in": "r²SCAN", "starting_structure": "a calculated one from the Alexandria database"}, "values": {"sites": {"Pd1": {"Vzz_1e21_V_per_m2": -2.32, "asymmetry": 0.77, "isotope": "105Pd", "quadrupole_coupling_size_MHz": 37.1, "highest_NQR_line_MHz": 10.2}, "Pd2": {"Vzz_1e21_V_per_m2": 2.32, "asymmetry": 0.93, "isotope": "105Pd", "quadrupole_coupling_size_MHz": 37.1, "highest_NQR_line_MHz": 9.93}, "Pd3": {"Vzz_1e21_V_per_m2": 1.91, "asymmetry": 0.65, "isotope": "105Pd", "quadrupole_coupling_size_MHz": 30.5, "highest_NQR_line_MHz": 8.56}, "Cu": {"Vzz_1e21_V_per_m2": -0.29, "asymmetry": 0.97, "isotope": "63Cu", "quadrupole_coupling_size_MHz": 1.57, "highest_NQR_line_MHz": 0.899}, "Au": {"Vzz_1e21_V_per_m2": -5.25, "asymmetry": 0.34, "Vzz_axis": "at 90° to its shortest bond (to Cu)", "isotope": "197Au", "quadrupole_coupling_size_MHz": 69.5, "highest_NQR_line_MHz": 35.4}}}, "ground_state": {"method": "r²SCAN", "program": "our DFT code", "energy_above_hull_meV_per_atom": 13, "magnetic_order": "none"}, "notes_on_the_results": {"notes": ["By Löwdin's projections in our DFT code, Au's d orbitals hold 9.72 electrons, and dxy + dx²−y² − (dxz + dyz)/2 − dz² is +0.01, with z along the axis of Vzz. These counts move charge from anions to cations, so they compare only between sites with like neighbours, and to about 0.03 electron. A positive imbalance makes Vzz more positive, but uneven p orbitals, which aren't counted, often outweigh it.", "The gradient at Pd1, Pd2 and Pd3 is what is left of large parts that cancel. In our repeats of gradients over 0.3 × 10²¹ V/m² that passed our other checks, our DFT code's and VASP's sizes differed by over a quarter at 3 of 36 sites of Pd.", "The gradient at Au is less sure than the known error says. Those of linear gold(I) were 11 to 38% too small, and those of square-planar gold(III) up to 1.9 mm/s off, most of all where the measured one is near zero.", "At Pd1, Pd2, Pd3 and Cu, a coarser mesh of k-points may change the gradient by up to a quarter, or by 0.04 × 10²¹ V/m² where it is small.", "Where the asymmetry is near 1, Vzz's sign and axis say little."]}, "run_times": {"this_property": ["Our DFT code, r²SCAN single point with electric field gradients (10 atoms, 2,700 k-points): 60 s on 16 vCPUs (Intel Xeon).", "Our DFT code, r²SCAN single point with electric field gradients on a coarser k-mesh as a check (10 atoms, 1,512 k-points): 70 s on 16 vCPUs (Intel Xeon).", "Our DFT code, r²SCAN single point (10 atoms, 675 k-points): 27 s on 16 vCPUs (AMD EPYC).", "Together these used 42 vCPU-minutes."]}}